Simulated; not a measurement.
{"formula": "Cd4Te3Se", "space_group": "P-43m", "property": "point defect", "of": {"defect": "interstitial H"}, "method": {"name": "r²SCAN+rVV10 supercell at one k-point, searched from several starting structures in PBEsol, corrected for its size, and set against HSE06's band edges", "program": "VASP 6.6.1, with our DFT code for the band edges and the permittivity, and pydefect 0.10.1 for the correction", "known_error": "Hydrogen's levels were 0.07 eV from measured ones on average in eight semiconductors; formation energies were 0.5 eV off for Schottky and Frenkel pairs, nearly all in halides, and a like calculation of neutral oxygen vacancies was 0.8 eV off."}, "notes": ["Charges from +1 to −1 were calculated, in a supercell of 48 atoms whose images lie 11.1 Å apart. There, at one mean-value k-point, away from Γ, VASP relaxed eleven defect structures with PBEsol, and then, with r²SCAN+rVV10, the best at each charge that the defect held. A relaxation stops, often at its first step in the second functional, once it is predicted to gain under 4 meV more in the first or 8 meV in the second, and that gain is counted. One that runs out of steps may have up to 50 meV left. The size correction (after Kumagai and Oba) uses a static permittivity of 10.5.", "H₂ is taken as no richer than at 1000 K and 1 bar, and all else is at 0 K.", "Only its likeliest places were calculated, so a lower one may have been missed. Only the nearest neighbours are listed, so longer bonds may be left out.", "The remaining notes are on the crystal's structure and ground state.", "Without spin–orbit coupling, a narrow gap in r²SCAN+rVV10 of a compound of Sb, Te, Hg or Tl can be too wide as well as too narrow.", "With spin–orbit coupling a gap in r²SCAN+rVV10 is usually too narrow, so it needn't be nearer the real one than the gap without."], "caution": "Some of these results are doubtful; see the notes after them.", "values": {"host_band_gap_eV": 1.44, "stable_charges": [1, -1], "transition_levels": [{"charges": "+1/-1", "above_valence_band_eV": 1.27, "below_conduction_band_eV": 0.17}], "formation_energy_with_fermi_level_at_valence_band_top_eV": {"+1": 0.8, "-1": 3.33}, "formation_energy_with_fermi_level_in_mid_gap_eV": 1.52, "growth_for_these_energies": {"favours_the_defect": "most", "chemical_potentials_from_elements_at_0_K_eV": {"H": -0.71}, "in_equilibrium_with": ["H₂ gas at 1000 K and 1 bar"]}}, "structure": {"cell": {"a": 6.414}, "sites": [["Cd", "4e", 0.2409, 0.2409, 0.2409], ["Te", "3c", 0, 0.5, 0.5], ["Se", "1a", 0, 0, 0]], "relaxed_in": "r²SCAN+rVV10", "starting_structure": "an ordered model of a disordered alloy, made by putting other elements into a structure from the Materials Project or the Crystallography Open Database and relaxing it with the learned potential PET-OMat"}, "ground_state": {"method": "r²SCAN+rVV10", "program": "our DFT code", "energy_above_hull_meV_per_atom": 11, "magnetic_order": "none"}, "notes_on_the_results": {"notes": ["Aligned by the mean electrostatic potential, HSE06's valence-band top lies 0.23 eV below r²SCAN+rVV10's, and its conduction-band bottom 0.21 eV above r²SCAN+rVV10's, whose gap is 1.01 eV with the supercell's settings. These values leave out spin–orbit coupling, which narrows the ground state's gap by 0.23 eV. Unless it is said below, a deep level stays put while those edges move, so its depth changes by that edge's shift.", "The level (+1/−1) takes more than one electron at once (negative U), and there the charge 0 lies 0.16 eV higher by a hydrogen-like estimate.", "At a charge of +1, it has 1 Se at 1.49 Å, and one Cd atom has moved 1.0 Å away from it. At a charge of −1, it has 2 Cd at 1.92 to 1.97 Å.", "Another form of this crystal is 3 meV per atom lower, so this one may be unstable to a distortion that this supercell can't hold."]}, "run_times": {"this_property": ["Our DFT code, r²SCAN single point, 2 runs (8 atoms): 7 s (32 k-points) and 11 s (128 k-points) on 4 vCPUs (AMD EPYC).", "Our DFT code, r²SCAN single point with band energies, 3 runs (8 atoms): from 4 s (32 k-points, bands at 2 k-points) to 10 s (5×5×5 k-mesh, bands at 4 k-points) on 4 vCPUs (AMD EPYC), summing to 21 s.", "Our DFT code, HSE06 single point (8 atoms, 54 k-points): 25 s on 16 vCPUs (AMD EPYC).", "Our DFT code, r²SCAN DFPT Γ-point phonons, permittivity and Born charges with their ground state (8 atoms, 5×5×5 k-mesh, 7×7×7 k-mesh for the density and further k-points of its own for the field's response): 68 s on 16 vCPUs (AMD EPYC).", "pydefect, finite-size charge corrections, 15 runs: 2 s each on 4 vCPUs (AMD EPYC), summing to 30 s.", "Its runs, timed or not, include those on the perfect crystal, and any on an element, but not those behind its hull of competing phases."]}}